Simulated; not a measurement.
{"formula": "KEuGeS4", "space_group": "P2_1", "property": "relaxed structure and ground state", "method": {"name": "AM05", "program": "VASP 6.6.1", "in_general": "The crystal is relaxed with density functional theory in VASP, a plane-wave PAW code, using AM05, a GGA functional, with spin. DFT starts from a learned potential's guess (PET-MAD or PET-OMat) where that lies near the starting structure, and from the starting structure too where the guess goes far. A few collinear magnetic orders are tried wherever a moment survives, and the relaxation keeps the starting symmetry unless such an order lowers it. All this is at 0 K, for perfectly ordered crystals, without zero-point energy, spin–orbit coupling, a Hubbard U or long-range dispersion forces. VASP gives the energies, forces and stresses, and our own optimiser moves the atoms and the cell, with the stress corrected for the finite cutoff.", "caveats": ["The ground state's runs didn't search the filling of the open d or f shell, so a state of lower energy, perhaps with a gap, may have been missed."]}, "notes": ["Eu's 4f electrons are in the valence. Functionals often place such levels poorly, and we haven't tested AM05 on them."], "caution": "Some of these results are doubtful; see the notes after them.", "structure": {"cell": {"a": 6.637, "b": 6.612, "c": 8.801, "beta": 107.2}, "sites": [["K", "2a", 0.232, 0, 0.4346], ["Eu", "2a", 0.2707, 0.9719, 0.9455], ["Ge", "2a", 0.2725, 0.5147, 0.1756], ["S", "2a", 0.0703, 0.576, 0.9306], ["S", "2a", 0.0746, 0.5178, 0.3348], ["S", "2a", 0.4788, 0.2515, 0.7766], ["S", "2a", 0.474, 0.2406, 0.2041]], "relaxed_in": "AM05", "starting_structure": "a measured one from the Crystallography Open Database", "before_relaxation": {"space_group": "P2_1", "cell": {"a": 6.51, "b": 6.649, "c": 8.603, "beta": 107.8}, "sites": [["K", "2a", 0.2329, 0, 0.4361], ["Eu", "2a", 0.2698, 0.9822, 0.9475], ["Ge", "2a", 0.2792, 0.5165, 0.1792], ["S", "2a", 0.0729, 0.5746, 0.927], ["S", "2a", 0.0792, 0.5187, 0.3411], ["S", "2a", 0.4741, 0.2554, 0.7753], ["S", "2a", 0.4843, 0.2459, 0.2084]]}}, "values": {"volume_Å3_per_atom": 26.35, "density_g_per_cm3": 3.53, "band_gap_eV": 0.0, "magnetic_order": "ferromagnetic", "net_spin_moment_μB_per_formula_unit": 6.0, "largest_atomic_spin_moment_μB": 6.36}, "measured": ["Measured at 167 K: a = 6.510 Å, b = 6.649 Å, c = 8.603 Å and β = 107.80° (Evenson and Dorhout, Inorganic Chemistry, 2001; COD 4319635). The relaxed volume is 4.1% larger. In the measured cell, the relaxed fractional coordinates put every atom within 0.07 Å of its measured place."], "notes_on_the_results": {"notes": ["Relaxed KEuGeS₄: space group P2_1, 14 atoms in the primitive cell, 26.35 Å³ per atom, 3.53 g/cm³", "Neighbours: K has 8 S at 3.27 to 3.63 Å. Eu has 7 S at 2.84 to 2.96 Å. Ge has 4 S (1 at 2.19, 1 at 2.21 and 2 at 2.22 Å) [GeS₄ tetrahedron, angles 99 to 116°]. S1 has 1 Ge at 2.21 Å, 2 Eu at 2.87 and 2.92 Å and 1 K at 3.29 Å. S2 has 1 Ge at 2.19 Å, 1 Eu at 2.84 Å and 3 K (1 at 3.27, 1 at 3.39 and 1 at 3.61 Å). S3 and S4 have 1 Ge at 2.22 Å, 2 Eu at 2.88 to 2.96 Å and 2 K at 3.34 to 3.63 Å. The shortest Eu–Ge distance is 3.45 Å and K–Ge 3.99 Å.", "Elemental S couldn't be calculated in AM05, so there is no formation energy.", "A moment of about 6 μB marks Eu as trivalent, or nearly so. The real trivalent ion has no moment in its ground state, since its orbital moment, which is left out here, cancels its spin. Functionals also tend to put its one empty majority-spin 4f level too low, which can make a gap far too narrow.", "Magnetism: undecided, since the lowest states are too close to rank with confidence. One has opposed spins and no net moment, and the results here are for another, which is ferromagnetic, with a net moment of 6.00 μB per formula unit (μ₀M = 0.379 T). The moments within atomic spheres, whose radii are about 0.4 of each atom's shortest bond and so grow with it, are Eu 6.36, S1 −0.08, S2 −0.05, S3 −0.09, S4 −0.09 μB.", "This is the lowest state found from 11 collinear starts. On the structure relaxed from parallel spins, rougher runs with fewer k-points give the states these energies in meV per Eu, by the share of Eu–Eu pairs that are opposed: parallel, 0; none at 4.40 Å, none at 5.18 Å and all at 8.29 Å, +2.0; 1/4 at 4.40 Å, 1/4 at 5.18 Å and 1/4 at 8.29 Å, +15.1; none at 4.40 Å, all at 5.18 Å and none at 8.29 Å, +21; all at 4.40 Å, none at 5.18 Å and all at 8.29 Å, +23. With the full k-points, and relaxed only where that promised a gain, the best other state lies 2.1 meV per Eu higher. The list leaves out further states, from +23 up.", "Band gap (AM05): none, so it is a metal. The density of states at the Fermi level, averaged over about 0.1 eV, is 1.05 per eV per atom. Its spin polarisation is 97%, in favour of the majority spin. It is on the verge of being a half-metal, and isn't counted as one: the minority spin has a gap of 2.60 eV, with the Fermi level within 0.05 eV of its lower edge."], "on_the_method": {"caveats": ["A moment of about 6 μB marks Eu as trivalent, or nearly so. The real trivalent ion has no moment in its ground state, since its orbital moment, which is left out here, cancels its spin. Functionals also tend to put its one empty majority-spin 4f level too low, which can make a gap far too narrow."]}}, "run_times": {"this_calculation": ["VASP, AM05 single point, 9 runs (14 atoms, spin-polarised): from 87 s (18 k-points, light settings) to 7.0 min (120 k-points) on 16 vCPUs, summing to 35 min.", "VASP, AM05 single point, 10 runs (spin-polarised): from 3.9 min (28 atoms, 36 k-points, light settings) to 8.5 h (56 atoms, 24 k-points, light settings) on 32 vCPUs, summing to 9.7 h.", "The learned potential PET-OMat, finite-difference Hessian to precondition DFT's relaxation (14 atoms): 10 s on 4 vCPUs (AMD EPYC).", "VASP, AM05 relaxation (14 atoms, 60 k-points, spin-polarised, 4 steps): 22 min on 16 vCPUs (Intel Xeon).", "VASP, AM05 single point with band energies (14 atoms, 120 k-points, bands at 170 k-points, spin-polarised): 17 min on 16 vCPUs (AMD EPYC).", "Together these used 329 vCPU-hours."]}}